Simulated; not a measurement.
{"formula": "Tl2CoCl2F2", "space_group": "C2/m", "property": "effective masses", "method": {"name": "r²SCAN+U+rVV10 without spin–orbit coupling or phonons, as the bare bands' conductivity masses, averaged over each edge's carriers at 300 K", "program": "The DFT code and BoltzTraP2 26.3.1"}, "notes": ["The layers lie in the ab plane.", "A carrier's mass is the harmonic mean over directions.", "The distance to the next band is the least at one k-point, among the states within 0.1 eV of the edge.", "Spin–orbit coupling on its heavy atoms can change the masses markedly.", "The moments are held in their order, which a real crystal may have lost at 300 K. Another order, even of nearly the same energy, can halve or double a heavy mass.", "Values are capped at 50 mₑ. A heavier mass is only rough, and the interpolation's noise can make it far too light.", "These masses can depend strongly on the U, and with the same U two codes differed by a quarter in one of our tests. Real carriers in such a crystal may hop as small polarons, which are left out.", "The remaining notes are on the crystal's structure and ground state.", "In our tests on five chlorides and bromides, the gap in r²SCAN with a U was up to 1.5 eV too narrow. We have tested no fluoride, whose gap may be several eV too narrow.", "r²SCAN+U+rVV10 can choose the wrong magnetic order, or give one to a crystal that really has none."], "caution": "Some of these results are doubtful; see the notes after them.", "values": {"electron_mass_mₑ": 12, "electron_masses_by_direction_mₑ": {"along b": 4.5, "along a": 40, "normal to the ab plane": "over 50"}, "electron_mass_within_layers_mₑ": 8.2, "electron_density_of_states_mass_mₑ": 11, "effective_density_of_conduction_states_at_300_K_per_cm3": 9e+20, "distance_to_the_next_conduction_band_of_its_spin_eV": 0.39, "hole_mass_mₑ": 2.0, "hole_masses_by_direction_mₑ": {"at 4° from a": 1.2, "along b": 2.2, "at 4° from the normal to the ab plane": 4.5}, "hole_mass_within_layers_mₑ": 1.6, "hole_density_of_states_mass_mₑ": 3.0, "effective_density_of_valence_states_at_300_K_per_cm3": 1.3e+20, "distance_to_the_next_valence_band_of_its_spin_eV": 0.16}, "structure": {"cell": {"a": 12.282, "b": 3.704, "c": 7.574, "beta": 120.29}, "sites": [["Tl", "4i", 0.1734, 0, 0.7101], ["Co", "2a", 0, 0, 0], ["Cl", "4i", 0.4498, 0, 0.7482], ["F", "4i", 0.1755, 0, 0.0575]], "relaxed_in": "r²SCAN+U+rVV10 (U = 2.3 eV on Co)", "starting_structure": "a calculated one from the Alexandria database"}, "ground_state": {"method": "r²SCAN+U+rVV10", "program": "dft", "energy_above_hull_meV_per_atom": 43, "magnetic_order": "antiferromagnetic"}, "notes_on_the_results": {"notes": ["Electrons: 4.55 mₑ along b, 39.6 along a and 650 normal to the ab plane, with a harmonic mean of 12.2. Within the layers the mass runs from 4.55 mₑ along b to 39.6 along a, with a harmonic mean of 8.16. Their density-of-states mass, with all bands and valleys, is 10.9 mₑ. At the edge's own wavevector, the next band of its spin lies 0.45 eV higher. Among the states within 0.1 eV of the edge, that vertical distance falls to about 0.39 eV.", "The magnetic cell is twice as large as the crystal's primitive cell. That folds the bands, so the next band can be the same one, brought from another wavevector."], "on_the_method": {"known_error": "We have no test on magnets or on bands as narrow as its electrons', whose masses depend strongly on the functional and the U, and whose real carriers often hop as small polarons."}}, "run_times": {"this_property": ["r²SCAN+U+rVV10 single point with band energies, 6 runs (14 atoms, 150 k-points, spin-polarised): from 10 s (bands at 1 k-point) to 60 s (bands at 320 k-points) on 16 vCPUs (Intel Xeon), summing to 4.0 min.", "BoltzTraP2, band interpolation and Boltzmann transport (14 atoms, 14 bands, 486 irreducible k-points): 10 s on 4 vCPUs (Intel Xeon).", "Together these used 64 vCPU-minutes."]}}